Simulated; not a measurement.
{"formula": "GdCu2O4", "space_group": "I4_1/a", "property": "band gap", "method": {"name": "HSE06, without phonons or spin–orbit coupling", "program": "dft", "known_error": "In our tests on 44 magnetic insulators of 3d metals, HSE06 missed the measured gap, mostly an edge of absorption, by 0.7 eV on average, and was usually too wide."}, "notes": ["HSE06's band edges were sought on its k-mesh, at points where the ground state's bands lie at or near their edges, and where its own levels pointed to a narrower gap. So a place that symmetry doesn't fix is usually taken from those bands, and is only rough.", "HSE06 can hold up moments and open a false gap in a compound of more than divalent copper that is really a metal.", "HSE06 with spin–orbit coupling isn't set up here for magnets.", "Coordinates of k are in the reciprocal axes of the conventional cell.", "The remaining notes are on the crystal's structure and ground state.", "r²SCAN can choose the wrong magnetic order, or give one to a crystal that really has none."], "caution": "The crystal's structure or ground state is in some doubt; see the notes after the results.", "values": {"band_gap_eV": 1.85, "gap_type": "indirect", "valence_top_at": "near k = (0.13, 0.24, 0.72)", "conduction_bottom_at": "zone-boundary point k = (0, 0, 1)", "least_direct_gap_eV": 1.9, "least_direct_gap_at": "zone-boundary point k = (0, 0, 1)", "band_gap_with_spin_orbit_eV": null}, "structure": {"origin_choice": 2, "cell": {"a": 5.692, "c": 9.613}, "sites": [["Gd", "4a", 0, 0.25, 0.125], ["Cu", "8d", 0, 0, 0.5], ["O", "16f", 0.145, 0.0365, 0.3238]], "relaxed_in": "r²SCAN", "starting_structure": "a calculated one from the Alexandria database"}, "ground_state": {"method": "r²SCAN", "program": "dft", "energy_above_hull_meV_per_atom": 0, "band_gap_eV": 0.42, "magnetic_order": "antiferromagnetic", "kind_of_order_is_decided_in_this_method": false}, "notes_on_the_results": {"notes": ["The remaining notes are on the crystal's structure and ground state.", "The magnetic order is undecided, since the runs disagree on how the lowest states rank.", "In its magnetic order, a distortion strains the crystal by up to 1.7% and shifts atoms by up to 0.05 Å, which is averaged out in the structure that is given."]}, "run_times": {"this_property": ["HSE06 single point with band energies (14 atoms, 48 k-points, bands at 6 k-points, spin-polarised): 89 s on 16 vCPUs (AMD EPYC)."]}}